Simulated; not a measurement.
{"title": "HF breaking the Si–Si back bond of (*Si)₃Si(OH), on Si(111), with one H on each top Si atom", "sort": "cleavage of a back bond", "process": "chemical etching, by neutral molecules or atoms in a vacuum, with no ions, light or solvent", "equation": "(*Si)₃Si(OH) + HF(g) → (*Si)₂SiF(OH) + *SiH", "notation": "A star marks an atom that is bound to the rest of the solid, a dot a dangling bond, and (g) one molecule or atom in the gas.", "surface": "Si(111), with one H on each top Si atom. On the reacting Si atom, OH took the place of H.", "molecules": ["HF, hydrogen fluoride"], "series": [{"series": "A molecule breaks one of a surface atom's bonds (the proton's relay: none; the surface: Si(111), with one H on each top Si atom; the site: 1; the bond: to *Si (a back bond); the atom's end groups: (OH); the atom's bonds to the solid: 3)", "what_changes": "the etchant", "here": "HF"}, {"series": "A molecule breaks one of a surface atom's bonds (the etchant: HF; the proton's relay: none; the surface: Si(111), with one H on each top Si atom; the site: 1; the bond: to *Si (a back bond); the atom's bonds to the solid: 3)", "what_changes": "the atom's end groups", "here": "(OH)"}, {"series": "A molecule breaks one of a surface atom's bonds (the etchant: HF; the proton's relay: none; the atom's end groups: (OH); the atom's bonds to the solid: 3; the kind of bond: one to the solid)", "what_changes": "the surface and its site, and where an atom has unlike bonds the one that breaks", "here": "Si(111), with one H on each top Si atom; site 1; (*Si)₃Si(OH); bond to *Si (a back bond)"}, {"series": "A molecule breaks one of a surface atom's bonds (the etchant: HF; the proton's relay: none; the surface: Si(111), with one H on each top Si atom; the site: 1; the atom's end groups at first: (OH); the kind of bond: one to the solid; the earlier steps' gas: H₂O)", "what_changes": "the number of earlier steps on that atom", "here": "0, (*Si)₃Si(OH), bond to *Si (a back bond)"}], "method": {"slab": "The slab was cut from the bulk crystal, with 3 bilayers and an H-capped back. The lowest bilayer and its H are held. For this record DFT relaxed all but the 27 held atoms of the slab's 73 (Si₅₄H₁₈O), in a periodic cell of 11.53 by 11.53 Å at 120° (1.15 nm²) that is 25 Å high. The cell's sides and the held atoms' places were set beforehand, with our DFT code, another plane-wave PAW code.", "dft": "Plane-wave PAW DFT in VASP 6.6.1, with a cutoff of 500 eV, a 2×2 mesh of k-points shifted from Γ by 0.5 and 0.5 of a step, Gaussian smearing of 0.01 eV and a dipole correction. Each gas is one molecule in a box, at the same cutoff. The PAW datasets are VASP's F_GW_new, H_GW, O_GW_new and Si, whose projectors are applied in real space on slabs. Structures were converged on r²SCAN+rVV10's own forces, to 0.03 eV/Å unless a doubt says otherwise, by our optimiser, in which a learned potential only chooses the next point. Each energy is then a single point from a fresh start, with its total moment held at a whole number. Where a closed shell on a slab had orbitals that polarise easily, or a narrow gap, a start with opposed moments was tried too, and a triplet if that won, if the gap was narrow or, in r²SCAN+rVV10, if one atom had filled and empty levels close together. A molecule with a small gap was tried at other total moments. Other methods began from r²SCAN+rVV10's moments, and on a slab kept an open shell's total. The lowest state is given, and that search can miss a lower one. The values in HSE06-D3(BJ), rev-vdW-DF2 and RPBE are such single points on r²SCAN+rVV10's structures, and not those methods' own minima or saddles. RPBE has no dispersion term, so can put a state that dispersion binds, as it does a large adsorbed molecule, far too high. Short launches in RPBE start each run, seed its spins, and print the charges of r²SCAN+rVV10's orbitals, which they then hold still. Their energies and forces, of which VASP can warn, aren't used. HSE06's exact exchange is on VASP's coarser grid (PRECFOCK = Fast), which by an estimate puts about 1% of such cases off by 0.02 to 0.05 eV, or over 10% of a small value.", "search": "Paths were searched with the potential PET-MAD (PET-MAD-S 1.6, learned from r²SCAN without spin), with D3(BJ) added. From 3 choices of reacting atoms it relaxed 107 poses with the bonds half made, tried to climb from 13 of them to saddles, and drove the bonds from 10 other starts, and found 3 paths, repeats included. 4 of the lowest paths were then tried in DFT. The record gives one that runs downhill from the gas if there is one, and otherwise the lowest, preferring those without side reactions. Each saddle has a negative curvature in DFT, and was followed down on both sides. A lower path, or another reaction altogether, may exist. Any barrier between the gas and the path's start wasn't searched for in DFT. Beside those counts, a second search from 33 new starts, with another learned potential, offered DFT two further paths. The path that is given came from it.", "clusters": "A value “on a cluster” is the slab's in HSE06-D3(BJ), plus the named method's less HSE06-D3(BJ)'s on H17FOSi7, which is cut from each structure around the reacting atoms, with H on its 13 cut bonds. A gas is its own cluster. Those runs are PySCF's, all-electron and scalar-relativistic (X2C), with density fitting and no counterpoise correction. The functionals are in x2c-TZVPPall with added diffuse functions, and the VV10 and rVV10 terms are evaluated on densities that were converged without them. CCSD(T) is on restricted Hartree–Fock orbitals in x2c-TZVPPall, with a frozen core, and without the empty natural orbitals that MP2 and HSE06 hardly fill. MP2 adds those orbitals and the step to x2c-QZVPPall with diffuse functions, without extrapolating. Whatever the cluster leaves out, such as most of a molecule's binding by dispersion, stays the hybrid's. As a test of the cut, the change from r²SCAN+rVV10 to HSE06-D3(BJ) in the barrier differs by 0.00 eV between cluster and slab, or 0% of that value. In six steps of deposition, ωB97M-V's values on a cluster lay a mean 0.07 eV (6%) from its values on the whole slab in our DFT code, mostly binding more, and 0.19 eV (25%) for one adsorption.", "zero_point_terms": "They are harmonic, from the vibrations of 13 atoms at and around the reacting bonds, with all the others held. DFT's are from central differences of 0.03 Å, which soften the turning of an X–H, so that a free H₂'s or HF's reads up to about 200i cm⁻¹. "}, "known_errors": ["Where 17 saddles from the same search were set against experiments, mostly for small molecules on silicon and metals, r²SCAN+rVV10's energy from the gas was off by 0.38 eV on average (70% of their mean size), and too low in 16. Against seven measured activation energies of eliminations from silanes, halodisilanes and germanes in the gas, r²SCAN+rVV10 with zero-point terms was off by 0.18 eV on average (8%), and missed our mark on the changes between like reactions (0.28 eV off, or about 100% of their mean size). On those molecules ωB97M-V (7%) and CCSD(T) (5%) met our marks. The highest step of one atom's removal didn't predict the measured activation energies of eight whole etches of Si and SiO₂, and missed our mark. Three of those, all by halogens or their atoms, had a stage for which no path to a stable product was found, and the other five were off by 0.8 eV on average (about 80%). These checks, and any counts of repeated searches, are from calculations in our DFT code, another code. The quickest 26 of 28 steps that were searched afresh in both codes had the same sort of outcome, though in one a search found only a part of the path. Their r²SCAN+rVV10 barriers and other energies differed by a mean 0.018 eV (under 2%), and by at most 0.05 eV but for two reaction energies (0.13 and 0.28 eV), whose searches probably found different products. The other 2 weren't compared.", "In a random 44 steps with a whole barrier, a harder search from another seed moved that by a mean 0.04 eV (3%), and lowered no highest saddle by over 0.05 eV, but in two it found only a barrier 0.3 or 0.5 eV (5 or 48%) higher. Of eight with a partial or stray path, it lowered one by 1.05 eV (75% of those barriers' mean). Of 11 with no barrier, it gave a saddle in one. ", "Energies are electronic ones, extrapolated to no smearing, with no zero-point, thermal or entropy terms and no spin–orbit coupling. They hold for this slab and coverage, and the slab's size wasn't varied for this case."], "reacting_bonds": {"mechanism_searched": "The reacting Si atom gains F, and the Si atom from which it parts gains H.", "site_and_mechanism": "directly", "bonds_to_form": ["Si46–F74", "Si37–H75"], "bonds_to_break": ["F74–H75", "Si46–Si37"]}, "outcome": "One saddle was found on the path.", "values": [{"quantity": "barrier", "definition": "The energy of the saddle less that of the adsorbed complex. The path itself starts 0.09 eV above the latter, and no barrier between those two was calculated.", "eV": {"r²SCAN+rVV10": 1.84, "CCSD(T) on a cluster": 2.22, "HSE06-D3(BJ)": 2.09, "rev-vdW-DF2": 1.77, "RPBE": 2.01, "ωB97M-V on a cluster": 2.07}, "agreement": "The slab's 3 methods with dispersion span 0.32 eV, or 17% of r²SCAN+rVV10's value.", "zero_point_term_to_add_eV": {"r²SCAN+rVV10": -0.13}}, {"quantity": "saddle's energy from the gas", "definition": "The energy of the saddle less that of the reactants apart. It's negative where the saddle lies below the gas's level.", "eV": {"r²SCAN+rVV10": 1.4, "CCSD(T) on a cluster": 1.83, "HSE06-D3(BJ)": 1.67, "rev-vdW-DF2": 1.35, "RPBE": 1.79, "ωB97M-V on a cluster": 1.67}, "agreement": "The slab's 3 methods with dispersion agree on the sign, and span 0.32 eV, or 23% of r²SCAN+rVV10's value. RPBE, without dispersion, has the same sign as r²SCAN+rVV10.", "zero_point_term_to_add_eV": {"r²SCAN+rVV10": -0.05}}, {"quantity": "reverse barrier", "definition": "The energy of the saddle less that of the path's end.", "eV": {"r²SCAN+rVV10": 1.96, "CCSD(T) on a cluster": 2.3, "HSE06-D3(BJ)": 2.02, "rev-vdW-DF2": 1.79, "RPBE": 1.78, "ωB97M-V on a cluster": 2.25}, "agreement": "The slab's 3 methods with dispersion span 0.23 eV, or 12% of r²SCAN+rVV10's value.", "zero_point_term_to_add_eV": {"r²SCAN+rVV10": -0.09}}, {"quantity": "adsorption energy", "definition": "The energy of the adsorbed complex less that of the reactants apart. It's negative where the gas binds, before it reacts. Only places near the reacting sites were searched.", "eV": {"r²SCAN+rVV10": -0.44, "CCSD(T) on a cluster": -0.39, "HSE06-D3(BJ)": -0.43, "rev-vdW-DF2": -0.42, "RPBE": -0.22, "ωB97M-V on a cluster": -0.41}, "agreement": "The slab's 3 methods with dispersion agree on the sign, and span 0.02 eV, or 5% of r²SCAN+rVV10's value. RPBE, without dispersion, has the same sign as r²SCAN+rVV10.", "zero_point_term_to_add_eV": {"r²SCAN+rVV10": 0.07}}, {"quantity": "reaction energy", "definition": "The energy of the path's end less that of the reactants apart. It's negative where the step releases energy. The product is the minimum in which this path ends, and may not be the lowest.", "eV": {"r²SCAN+rVV10": -0.56, "CCSD(T) on a cluster": -0.46, "HSE06-D3(BJ)": -0.35, "rev-vdW-DF2": -0.45, "RPBE": 0.01, "ωB97M-V on a cluster": -0.58}, "agreement": "The slab's 3 methods with dispersion agree on the sign, and span 0.21 eV, or 38% of r²SCAN+rVV10's value.", "zero_point_term_to_add_eV": {"r²SCAN+rVV10": 0.03}}, {"quantity": "reaction energy to the lowest product found", "definition": "The same equation's energy, to the lowest product found, which another step's search on this surface had reached in another program, and DFT relaxed again here. No path to that product was calculated. This case's series take this value. Its route or site: directly. In it Si37 is bonded to H75, Si31, Si50 and Si49; Si46 is bonded to F74, O72, Si43 and Si45; F74 is bonded to Si46; H75 is bonded to Si37.", "eV": {"r²SCAN+rVV10": -0.67, "HSE06-D3(BJ)": -0.46, "rev-vdW-DF2": -0.55, "RPBE": -0.08}, "agreement": "The slab's 3 methods with dispersion agree on the sign, and span 0.21 eV, or 31% of r²SCAN+rVV10's value. RPBE, without dispersion, has the same sign as r²SCAN+rVV10."}], "rate_constants": {"about": "log₁₀ of rates in s⁻¹ over one saddle at one site, by harmonic transition-state theory. Each takes its method's energies, and r²SCAN+rVV10's quantum vibrations of the atoms that the zero-point terms cover, with those under 50 cm⁻¹ raised to that. The spread is that of the methods with dispersion. It isn't the whole error, since tunnelling, other paths, anharmonic motion and the other atoms' entropy are left out. None is given where a barrier is too low for the theory, or from a molecule that the method binds by under 3kT. They haven't been checked against measurements, and aren't rates of growth or etching.", "tables": [{"of": "From the gas over the saddle. It's for a free site and an ideal gas at 1 Torr, and holds while adsorbed molecules mostly desorb again. None is given where they would mostly fill the site.", "rates": [{"celsius": 25, "log10_per_second": {"r²SCAN+rVV10": -19.7, "CCSD(T) on a cluster": -27.1, "HSE06-D3(BJ)": -24.2, "rev-vdW-DF2": -18.8, "RPBE": -26.4, "ωB97M-V on a cluster": -24.2}, "spread_in_decades": 8.3}, {"celsius": 250, "log10_per_second": {"r²SCAN+rVV10": -10.1, "CCSD(T) on a cluster": -14.3, "HSE06-D3(BJ)": -12.7, "rev-vdW-DF2": -9.6, "RPBE": -13.9, "ωB97M-V on a cluster": -12.7}, "spread_in_decades": 4.7}, {"celsius": 600, "log10_per_second": {"r²SCAN+rVV10": -4.9, "CCSD(T) on a cluster": -7.4, "HSE06-D3(BJ)": -6.4, "rev-vdW-DF2": -4.6, "RPBE": -7.2, "ωB97M-V on a cluster": -6.4}, "spread_in_decades": 2.8}]}, {"of": "From the adsorbed complex over the saddle. The molecule can desorb instead, so this doesn't rank gases by how readily they react.", "rates": [{"celsius": 25, "log10_per_second": {"r²SCAN+rVV10": -17.3, "CCSD(T) on a cluster": -23.8, "HSE06-D3(BJ)": -21.7, "rev-vdW-DF2": -16.2, "RPBE": -20.3, "ωB97M-V on a cluster": -21.3}, "spread_in_decades": 7.6}, {"celsius": 250, "log10_per_second": {"r²SCAN+rVV10": -4.9, "CCSD(T) on a cluster": -8.6, "HSE06-D3(BJ)": -7.4, "rev-vdW-DF2": -4.3, "RPBE": -6.6, "ωB97M-V on a cluster": -7.2}, "spread_in_decades": 4.3}, {"celsius": 600, "log10_per_second": {"r²SCAN+rVV10": 1.7, "CCSD(T) on a cluster": -0.5, "HSE06-D3(BJ)": 0.2, "rev-vdW-DF2": 2.1, "RPBE": null, "ωB97M-V on a cluster": 0.3}, "spread_in_decades": 2.6}]}, {"of": "Backwards from the path's end over the saddle.", "rates": [{"celsius": 25, "log10_per_second": {"r²SCAN+rVV10": -19.0, "CCSD(T) on a cluster": -24.6, "HSE06-D3(BJ)": -19.9, "rev-vdW-DF2": -16.2, "RPBE": -16.0, "ωB97M-V on a cluster": -23.9}, "spread_in_decades": 8.4}, {"celsius": 250, "log10_per_second": {"r²SCAN+rVV10": -5.2, "CCSD(T) on a cluster": -8.4, "HSE06-D3(BJ)": -5.7, "rev-vdW-DF2": -3.6, "RPBE": -3.5, "ωB97M-V on a cluster": -8.0}, "spread_in_decades": 4.8}, {"celsius": 600, "log10_per_second": {"r²SCAN+rVV10": 2.2, "CCSD(T) on a cluster": 0.2, "HSE06-D3(BJ)": 1.9, "rev-vdW-DF2": 3.1, "RPBE": 3.2, "ωB97M-V on a cluster": 0.5}, "spread_in_decades": 2.9}]}]}, "states": {"about": "All of these are r²SCAN+rVV10's, unless a key names another method. An atom's number is its place in the cell, and a bonded neighbour is any atom within about 1.3 times the sum of the covalent radii, which at a saddle can be a mere contact. Energies count from the surface before the step, with any arriving gas far away. An imaginary wavenumber is from DFT's curvature along a direction that the optimiser's model gave, so its size is roughly a lower limit. Stiff vibrations are the harmonic ones above 1300 cm⁻¹, of the atoms around the reacting bonds alone. A slab's gap and edges are those of the whole thin slab at its k-points, surface states and underside included, so they aren't the material's own. Those points omit Γ, so they can overstate even the slab's gap, and serve only to compare states. Where a molecule has no bound empty level, its LUMO is a state of its box. The dipole is the whole cell's, and is positive where its positive end is on top. Bader's charges are left out where their basins were doubtful, and on a slab with covalent bonds between like atoms, where their signs can mislead. Hirshfeld's are on another scale, and are usually several times smaller. ", "in_order": [{"state": "the surface before the step", "is": "a minimum", "lengths_Å": {"Si46–Si37": 2.35}, "stiff_vibrations_per_cm": [2131, 2146, 3812], "bonded_neighbours_Å": {"Si37": "Si50 2.35, Si49 2.35, Si31 2.35, Si46 2.35", "Si46": "O72 1.66, Si45 2.34, Si37 2.35, Si43 2.35"}, "hirshfeld_charges_e": {"Si37": -0.01, "Si46": 0.16}, "gap_eV": {"r²SCAN+rVV10": 1.42, "HSE06-D3(BJ)": 1.84}, "band_edges_from_the_vacuum_eV": {"r²SCAN+rVV10": {"highest_filled": -4.98, "lowest_empty": -3.56}, "HSE06-D3(BJ)": {"highest_filled": -5.22, "lowest_empty": -3.38}}, "dipole_e_Å": 0.04}, {"state": "the arriving gas", "is": "a molecule of HF", "lengths_Å": {"F74–H75": 0.92}, "stiff_vibrations_per_cm": [4055], "bonded_neighbours_Å": {"F74": "H75 0.92", "H75": "F74 0.92"}, "hirshfeld_charges_e": {"F74": -0.22, "H75": 0.22}, "homo_lumo_gap_eV": {"r²SCAN+rVV10": 9.72, "HSE06-D3(BJ)": 10.73}}, {"state": "the adsorbed complex", "is": "a minimum off the path, the lowest that was found with the gas whole, which may lie at another site", "energy_eV": -0.44, "lengths_Å": {"F74–H75": 0.95, "H75–O72": 1.64, "F74–O72": 2.58}, "stiff_vibrations_per_cm": [2135, 2150, 3476, 3790], "bonded_neighbours_Å": {"O72": "H73 0.96, Si46 1.69", "F74": "H75 0.95", "H75": "F74 0.95"}, "hirshfeld_charges_e": {"O72": -0.24, "F74": -0.24, "H75": 0.12}, "gap_eV": {"r²SCAN+rVV10": 1.42, "HSE06-D3(BJ)": 1.84}, "dipole_e_Å": -0.21}, {"state": "the path's start", "is": "a minimum", "energy_eV": -0.34, "lengths_Å": {"Si46–F74": 3.71, "Si37–H75": 3.67, "F74–H75": 0.94, "Si46–Si37": 2.36}}, {"state": "the saddle", "is": "a saddle", "energy_eV": 1.4, "lengths_Å": {"Si46–F74": 2.11, "Si37–H75": 1.68, "F74–H75": 1.35, "Si46–Si37": 2.7}, "angles_deg": {"H75–F74–Si46": 56, "Si37–Si46–F74": 77, "F74–H75–Si37": 172, "Si46–Si37–H75": 39}, "imaginary_wavenumber_per_cm": 805, "stiff_vibrations_per_cm": [1358, 2156, 2176, 3772], "bonded_neighbours_Å": {"Si37": "H75 1.68, Si50 2.33, Si31 2.37, Si49 2.37, Si46 2.70", "Si46": "O72 1.65, H75 1.76, F74 2.11, Si45 2.35, Si43 2.37, Si37 2.70", "F74": "Si46 2.11", "H75": "Si37 1.68, Si46 1.76"}, "hirshfeld_charges_e": {"Si37": 0.04, "Si46": 0.23, "F74": -0.21, "H75": 0.0}, "gap_eV": {"r²SCAN+rVV10": 1.45, "HSE06-D3(BJ)": 1.88}, "dipole_e_Å": -0.08}, {"state": "the path's end", "is": "a minimum", "energy_eV": -0.56, "lengths_Å": {"Si46–F74": 1.62, "Si37–H75": 1.49, "F74–H75": 2.32, "Si46–Si37": 3.33}, "stiff_vibrations_per_cm": [2102, 2159, 2162, 3807], "bonded_neighbours_Å": {"Si37": "H75 1.49, Si31 2.30, Si50 2.33, Si49 2.33", "Si46": "F74 1.62, O72 1.66, Si45 2.37, Si43 2.37", "F74": "Si46 1.62", "H75": "Si37 1.49"}, "hirshfeld_charges_e": {"Si37": 0.06, "Si46": 0.3, "F74": -0.18, "H75": -0.09}, "gap_eV": {"r²SCAN+rVV10": 1.49, "HSE06-D3(BJ)": 1.91}, "dipole_e_Å": 0.06}]}, "structures": {"about": "Positions in Å of the reacting groups and the atoms that hold them, with the vacuum along +z. The minima and saddles are r²SCAN+rVV10's. The slab is periodic in its plane, so two bonded atoms may be printed a cell apart.", "the path's start": "Si31 5.76 5.54 11.42; Si37 5.74 5.55 13.77; Si43 1.92 5.55 13.76; Si45 3.84 2.23 13.77; Si46 3.82 4.44 14.57; Si49 7.70 4.44 14.47; Si50 5.77 7.77 14.53; O72 3.69 4.51 16.21; F74 5.99 3.58 17.44; H75 6.70 3.89 16.91", "the saddle": "Si31 5.74 5.52 11.43; Si37 5.84 5.61 13.79; Si43 1.99 5.57 13.72; Si45 3.84 2.18 13.79; Si46 3.69 4.30 14.78; Si49 7.80 4.49 14.51; Si50 5.76 7.81 14.56; O72 2.99 4.57 16.26; F74 5.26 3.64 16.01; H75 5.42 4.52 15.00", "the path's end": "Si31 5.83 5.59 11.29; Si37 5.83 5.59 13.59; Si43 1.84 5.52 13.88; Si45 3.78 2.17 13.86; Si46 3.28 4.10 15.12; Si49 7.63 4.41 14.50; Si50 5.71 7.73 14.50; O72 2.26 3.62 16.34; F74 4.50 4.71 16.00; H75 4.54 4.86 13.69"}, "run_times": ["relaxations with the learned potential PET-MAD and D3(BJ) (73 atoms): 47 s on 8 vCPUs (AMD EPYC).", "search for the step's paths with the learned potential PET-MAD and D3(BJ) (75 atoms): 1,775 s on 16 vCPUs (AMD EPYC).", "starts for a second search with the learned potential PET-MAD and D3(BJ) (75 atoms): 199 s on 8 vCPUs (AMD EPYC).", "searches for saddles and their ends with a learned potential, and not DFT (75 atoms): 101 s on one shared H100.", "single points on a second search's paths with the learned potential PET-MAD and D3(BJ) (75 atoms): 126 s on 4 vCPUs (AMD EPYC).", "single points of a molecule or a capped cluster in HSE06-D3(BJ), ωB97M-V, r²SCAN+rVV10, in a triple-zeta basis, in PySCF, 5 runs (2 to 26 atoms): 10 to 253 s each on 8 vCPUs (AMD EPYC).", "CCSD(T) of a molecule or a capped cluster in a triple-zeta basis, with MP2 in a quadruple-zeta one, in PySCF, 4 runs (24 to 26 atoms): 692 to 1,840 s each on 16 vCPUs (AMD EPYC).", "CCSD(T) of a molecule or a capped cluster in a triple-zeta basis, with MP2 in a quadruple-zeta one, in PySCF (2 atoms): 10 s on 8 vCPUs (AMD EPYC)."]}